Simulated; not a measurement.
{"what": "The least recoil energy that knocks ZnF off a surface, as in sputtering and in the ion step of plasma atomic layer etching", "surface": "bare wurtzite ZnO(10-10), then modified (O replaced by 2 F: 6 in the cell, or 4.5 per nm²)", "kick": "It's given to the group ZnF, led by its Zn, with ligands that it shared with its neighbours, along the outward normal. All its atoms get the same velocity, whereas a real collision usually hits one. Of a recoil of the Zn alone, only 77% would be the motion of the group as a whole, so its threshold could be quite different.", "series": "Other records change the material, its ending, the modifier, its coverage, the kicked atoms or the angle.", "method": "Born–Oppenheimer molecular dynamics in plane-wave PAW DFT, with r²SCAN in VASP, a cutoff of 400 eV and no dipole correction. It has Γ alone, Gaussian smearing of 0.08 eV, whose free energy it follows, and the PAW files F, O and Zn.", "search": "The kicked atoms are given one common velocity, and the rest start still, at 0 K. Velocity Verlet moves them on VASP's forces, with no thermostat and a time step that keeps each move under about 0.1 Å. As bonds stretch, the electrons are solved again from spin-polarised starts, and a lower state is taken. A trial near the threshold then goes back to about where that state became the lower. The energy that it still gains is added to the outward motion of the kicked atoms and their ligands. A trial ends once the leading atom has turned back, or has come clear, with whatever it carries, by 2.5 Å more than the covalent radii's sum and at least 4 Å, or by 0.8 Å less once it's over the whole slab and pulled by under 0.2 eV/Å. One that does neither in 1.6 ps or 700 steps, or that nears the slab's next image, counts as not leaving. One that is clear counts as leaving if it has energy to spare. That is its kinetic energy along the normal, less the binding that remains and the numerical drift of the total energy, of which a hot molecule, or one with atoms that weren't kicked, is charged only its rise's share. The binding comes from the slab and the fragment calculated apart, each neutral and as it stands. Kicks are tried until one that takes it off and one that doesn't lie within 6%. That assumes that a stronger kick never does less, which can fail where the atom runs into others or can take them with it. Where that seemed likely, a weaker kick was tried too.", "limits": "This is one site and one direction, and counts only the first flight. What leaves is taken to be neutral, and the electrons stay in their lowest state that was found. Their total spin is free to change, which a real flight may be too quick for, and would then cost more. There are no vibrations, which would spread the threshold, and no spin–orbit coupling, which would lower it for a heavy open-shell atom. It isn't the ion energy at which sputtering begins, since an ion passes on only part of its energy, and that has to be turned outwards.", "check_against_measurements": "Three thresholds in r²SCAN were checked against electron-beam damage. A threshold's largest part is the energy to free an atom, which was checked by 24 elements' cohesive energies, without zero-point or spin–orbit terms. In r²SCAN those are a mean of 0.36 eV (6%) off, and the differences between elements 0.51 eV (25%), of which 94% have the right sign. The three thresholds meet the marks that were set beforehand, and those differences miss theirs, of 20%. Neither check has a surface of this sort, so it's unchecked.", "slab": "Zn₆₄F₁₂O₅₈, over 134 Å². The slab was cut from the bulk crystal, with 4 bilayers, of which the lowest 2 are held. Its back is bare and relaxed. The modified layer is the lowest, in r²SCAN+rVV10 in our DFT code, of those that learned potentials proposed after 16,297 trial structures. A plasma leaves a layer that is less ordered, and often thicker. Its lattice is r²SCAN+rVV10's, from our DFT code. Its free atoms were relaxed in r²SCAN in VASP, to a largest force of 0.03 eV/Å.", "threshold_in_r²SCAN": {"eV": 6.88, "between_eV": [6.843, 7.219], "found": "where the spare energy vanishes, by interpolation", "the_Zn_leaves_just_above_it_as": "ZnF₂"}, "the_kicked_atoms": {"about": "In r²SCAN, before the kick. Bonds are judged by distance, up to 1.25 times the covalent radii's sum, but none is counted between a compound's cations, and only one for an H on a non-metal. Bader's charges scatter by about 0.1 e between like atoms.", "kicked_mass_Da": 84.4, "depth_of_the_Zn_under_the_highest_atom_Å": 0.88, "bonds_to_the_rest_Å": {"Zn–O": [2.27], "Zn–F": [1.99, 2.06, 2.09, 2.14], "F–Zn": [1.94]}, "bonds_within_the_group_Å": {"Zn–F": [1.97]}, "in_the_way": "Going straight, a kicked Zn would pass 1.79 Å from F 126. They're 1.99 Å apart at rest, and their covalent radii sum to 1.79.", "Bader_charges_e": {"the_kicked_Zn": 1.49, "the_whole_group": 0.74, "mean_of_the_atoms_that_hold_it": {"F": -0.76, "O": -1.26, "Zn": 1.31}}, "the_slab's_gap_on_these_k_points_eV": 1.3}, "frozen_removal_energy": {"about": "The energy to take the kicked atoms far away with every atom frozen, theirs and the slab's, as single points on the r²SCAN structure. The slab and the free atoms are each neutral, and each the lowest that a few starting spins led to. The other methods start from r²SCAN's electronic states, and only rVV10 has long-range dispersion. Nothing relaxes, so it's more than a desorption energy.", "eV": {"r²SCAN": 8.36, "r²SCAN+rVV10": 8.63, "PBEsol": 7.79, "RPBE": 6.15, "HSE06": 8.7}, "the_methods": "agree that it costs energy", "spread_eV": 2.55, "spread_%_of_r²SCAN's": 30.5, "moments_in_r²SCAN_μB": {"free ZnF": 1, "the slab that is left": 0.76}}, "trials_in_r²SCAN": [{"kick_eV": 6.843, "outcome": "ZnF₂ comes clear, but would fall back", "after_fs": 355, "steps_calculated": 126, "highest_rise_of_the_group's_centre_Å": 5.45, "binding_that_remains_eV": -0.04, "spare_eV": -0.02, "drift_of_the_total_energy_%_of_the_kick": 6.3}, {"kick_eV": 7.219, "outcome": "ZnF₂ leaves", "after_fs": 259, "steps_calculated": 96, "highest_rise_of_the_group's_centre_Å": 5.37, "binding_that_remains_eV": 0.16, "spare_eV": 0.22, "drift_of_the_total_energy_%_of_the_kick": 4.8}, {"kick_eV": 12.0, "outcome": "ZnF₂ leaves", "after_fs": 110, "steps_calculated": 59, "highest_rise_of_the_group's_centre_Å": 4.45, "kinetic_energy_along_the_normal_eV": 5.34, "binding_that_remains_eV": 0.18, "spare_eV": 4.99, "drift_of_the_total_energy_%_of_the_kick": 1.7}], "the_slowest_flight_that_left": {"about": "In r²SCAN, after the kick of 7.219 eV. The rise, the kinetic energy and the pull are along the normal, for the centre of mass of the kicked atoms with any ligands that hung on them, less any that have broken away. Their moment is that within the PAW spheres, which hold only part of it.", "columns": ["fs", "rise_Å", "kinetic_energy_eV", "the_cell's_potential_energy_eV", "pull_back_eV_per_Å", "moment_μB"], "rows": [[14.16, 0.56, 6.41, 0.73, 2.06, 0.0], [27.95, 1.07, 5.45, 1.31, 1.77, 0.0], [42.36, 1.56, 4.53, 2.08, 2.16, 0.0], [58.47, 2.04, 3.38, 2.92, 2.69, 0.0], [79.42, 2.56, 2.2, 3.78, 1.25, 0.0], [100.42, 3.01, 1.82, 4.0, 1.34, 0.0], [129.2, 3.53, 1.07, 3.98, 1.18, 0.0], [164.12, 4.02, 0.79, 4.56, 0.12, 0.0], [199.18, 4.5, 0.87, 5.46, -0.36, 0.0], [235.18, 5.03, 0.94, 5.47, 0.12, 0.0]], "hardest_pull_eV_per_Å": 2.75, "at_a_rise_of_Å": 2.12, "as_ZnF₂_comes_clear": {"angle_from_the_normal_deg": 36, "kinetic_energy_of_its_sideways_motion_eV": 0.31, "kinetic_energy_of_its_rotation_and_vibration_eV": 1.16, "kinetic_energy_of_the_slab_eV": 0.61, "largest_move_of_an_atom_of_the_slab_Å": 1.33}}, "tests_of_the_method": {"The frozen removal energy in r²SCAN on a shifted 2×2 mesh": {"eV": 8.4, "difference_eV": 0.04, "difference_%": 0.5}, "The frozen removal energy in r²SCAN with harder or semicore PAW files at 600 eV": {"eV": 8.38, "difference_eV": 0.03, "difference_%": 0.3}}, "structure": {"about": "In Å, with atoms counted from 0.", "cell": [[12.903, 0.0, 0.0], [0.0, 10.392, 0.0], [0.0, 0.0, 24.7]], "symbols": ["Zn", "Zn", "Zn", "Zn", "Zn", "Zn", "Zn", "Zn", "O", "O", "O", "O", "O", "O", "O", "O", "Zn", "Zn", "Zn", "Zn", "Zn", "Zn", "Zn", "Zn", "O", "O", "O", "O", "O", "O", "O", "O", "Zn", "Zn", "Zn", "Zn", "Zn", "Zn", "Zn", "Zn", "O", "O", "O", "O", "O", "O", "O", "O", "Zn", "Zn", "Zn", "Zn", "Zn", "Zn", "Zn", "Zn", "O", "O", "O", "O", "O", "O", "O", "O", "Zn", "Zn", "Zn", "Zn", "Zn", "Zn", "Zn", "Zn", "O", "O", "O", "O", "O", "O", "O", "O", "Zn", "Zn", "Zn", "Zn", "Zn", "Zn", "Zn", "Zn", "O", "O", "O", "O", "O", "O", "O", "Zn", "Zn", "Zn", "Zn", "Zn", "Zn", "Zn", "Zn", "O", "O", "O", "O", "O", "O", "O", "O", "Zn", "Zn", "Zn", "Zn", "Zn", "Zn", "Zn", "Zn", "O", "F", "O", "F", "F", "F", "F", "F", "F", "F", "F", "F", "F", "O", "F"], "positions": [[1.607, 5.359, 2.344], [1.607, 0.163, 2.344], [4.833, 5.359, 2.344], [4.833, 0.163, 2.344], [8.059, 5.359, 2.344], [8.059, 0.163, 2.344], [11.284, 5.359, 2.344], [11.284, 0.163, 2.344], [1.611, 1.972, 2.0], [1.611, 7.168, 2.0], [4.837, 1.972, 2.0], [4.837, 7.168, 2.0], [8.062, 1.972, 2.0], [8.062, 7.168, 2.0], [11.288, 1.972, 2.0], [11.288, 7.168, 2.0], [12.901, 2.578, 2.815], [12.901, 7.774, 2.815], [3.224, 2.578, 2.815], [3.224, 7.774, 2.815], [6.45, 2.578, 2.815], [6.45, 7.774, 2.815], [9.676, 2.578, 2.815], [9.676, 7.774, 2.815], [12.897, 4.541, 2.964], [12.897, 9.737, 2.964], [3.22, 4.541, 2.964], [3.22, 9.737, 2.964], [6.446, 4.541, 2.964], [6.446, 9.737, 2.964], [9.672, 4.541, 2.964], [9.672, 9.737, 2.964], [-0.001, 5.179, 4.878], [-0.001, 10.376, 4.878], [3.225, 5.179, 4.878], [3.225, 10.376, 4.878], [6.45, 5.179, 4.878], [6.45, 10.376, 4.878], [9.676, 5.179, 4.878], [9.676, 10.376, 4.878], [0.003, 1.941, 4.765], [0.003, 7.137, 4.765], [3.228, 1.941, 4.765], [3.228, 7.137, 4.765], [6.454, 1.941, 4.765], [6.454, 7.137, 4.765], [9.68, 1.941, 4.765], [9.68, 7.137, 4.765], [1.616, 2.556, 5.675], [1.616, 7.752, 5.675], [4.841, 2.556, 5.675], [4.841, 7.752, 5.675], [8.067, 2.556, 5.675], [8.067, 7.752, 5.675], [11.293, 2.556, 5.675], [11.293, 7.752, 5.675], [1.612, 4.53, 5.758], [1.612, 9.726, 5.758], [4.838, 4.53, 5.758], [4.838, 9.726, 5.758], [8.064, 4.53, 5.758], [8.064, 9.726, 5.758], [11.289, 4.53, 5.758], [11.289, 9.726, 5.758], [1.509, 5.203, 7.599], [1.618, 10.326, 7.636], [4.943, 5.21, 7.572], [4.826, 10.37, 7.63], [8.145, 5.181, 7.618], [8.068, 10.378, 7.625], [11.281, 5.172, 7.631], [11.295, 10.382, 7.634], [1.642, 1.93, 7.58], [1.621, 7.142, 7.604], [4.809, 1.958, 7.572], [4.839, 7.143, 7.615], [8.089, 1.953, 7.598], [8.042, 7.146, 7.558], [11.262, 1.955, 7.591], [11.304, 7.141, 7.562], [0.006, 2.566, 8.503], [-0.01, 7.751, 8.574], [3.223, 2.382, 8.647], [3.222, 7.689, 8.643], [6.445, 2.569, 8.483], [6.466, 7.777, 8.553], [9.682, 2.504, 8.646], [9.677, 7.798, 8.454], [-0.014, 4.547, 8.557], [-0.004, 9.71, 8.538], [3.241, 9.702, 8.583], [6.497, 4.552, 8.513], [6.44, 9.728, 8.528], [9.687, 4.467, 8.538], [9.68, 9.785, 8.594], [12.879, 5.202, 10.466], [0.13, 10.334, 10.42], [3.176, 5.317, 11.936], [3.109, 10.283, 10.47], [6.465, 5.302, 10.297], [6.545, 10.366, 10.383], [9.794, 5.094, 10.394], [9.581, 10.469, 10.472], [0.037, 1.861, 10.304], [12.812, 7.166, 10.478], [3.25, 1.833, 10.517], [3.213, 7.065, 10.483], [6.328, 1.896, 10.295], [6.574, 7.202, 10.511], [9.669, 2.034, 10.674], [9.604, 7.021, 10.22], [1.642, 2.455, 11.529], [1.599, 7.769, 11.418], [4.839, 2.565, 11.527], [4.852, 7.583, 11.336], [7.878, 2.383, 11.433], [8.279, 7.896, 11.395], [11.566, 2.688, 11.44], [11.157, 7.55, 11.356], [8.048, 9.784, 11.36], [3.239, 4.423, 8.308], [1.596, 9.651, 11.41], [6.447, 2.575, 12.744], [3.291, 3.392, 12.647], [9.813, 7.654, 12.718], [4.786, 4.477, 10.809], [4.617, 6.375, 12.814], [4.863, 9.601, 11.29], [0.173, 2.493, 12.788], [11.276, 9.63, 11.154], [1.645, 6.305, 12.683], [1.73, 4.365, 10.766], [11.32, 4.564, 11.352], [8.016, 4.436, 11.171]], "held_atoms": [0, 1, 2, 3, 4, 5, 6, 7, 8, 9, 10, 11, 12, 13, 14, 15, 16, 17, 18, 19, 20, 21, 22, 23, 24, 25, 26, 27, 28, 29, 30, 31, 32, 33, 34, 35, 36, 37, 38, 39, 40, 41, 42, 43, 44, 45, 46, 47, 48, 49, 50, 51, 52, 53, 54, 55, 56, 57, 58, 59, 60, 61, 62, 63], "kicked_atoms": [97, 130], "direction_of_the_kick": [0, 0, 1], "moves_of_over_0.2_Å_by_the_end_of_the_trial_at_7.219_eV": {"Zn 85": [-0.02, -0.11, 0.26], "Zn 97": [0.74, 0.35, 5.25], "Zn 98": [0.1, 0.12, 0.23], "Zn 102": [-0.04, -0.2, -0.04], "O 105": [0.01, 0.19, 0.22], "O 108": [-0.23, -0.14, 0.28], "Zn 111": [-0.23, -0.1, -0.04], "Zn 112": [-0.05, 0.06, -0.39], "Zn 113": [0.21, -0.08, -0.03], "Zn 114": [-0.51, -1.05, 0.64], "Zn 116": [-0.19, -0.14, 0.1], "F 122": [0.11, -0.22, 0.0], "F 123": [0.93, 0.78, 3.68], "F 125": [0.29, 0.05, 0.8], "F 126": [-0.49, 0.04, 0.86], "F 127": [-0.01, 0.5, 0.29], "F 128": [-0.2, -0.26, 0.02], "F 130": [2.03, 0.38, 5.8], "F 131": [-0.18, -0.11, 0.41]}}, "run_times": ["r²SCAN relaxation in VASP (134 atoms): 1,485 s on 32 vCPUs (AMD EPYC).", "single point in VASP (r²SCAN), 9 runs (131 to 134 atoms): 168 to 2,212 s each on 32 vCPUs (AMD EPYC, Intel Xeon).", "single points of a free atom or molecule in VASP, in several spin states (r²SCAN), 5 runs (2 to 3 atoms): 52 to 145 s each on 16 vCPUs (AMD EPYC, Intel Xeon).", "a leg of a r²SCAN trajectory in VASP, 10 runs (134 atoms): 759 to 4,820 s each on 32 vCPUs (AMD EPYC, Intel Xeon).", "single points in VASP (r²SCAN, r²SCAN+rVV10, PBEsol, RPBE), 2 runs (132 to 134 atoms): 434 to 2,368 s each on 32 vCPUs (AMD EPYC, Intel Xeon).", "single points of a free atom or molecule in VASP, in several spin states (r²SCAN, r²SCAN+rVV10, PBEsol, RPBE) (2 atoms): 102 s on 16 vCPUs (AMD EPYC).", "r²SCAN single point in VASP, with Bader's charges by critic2 (134 atoms): 188 s on 32 vCPUs (AMD EPYC).", "single points in VASP (r²SCAN, HSE06), 2 runs (132 to 134 atoms): 1,357 to 10,608 s each on 32 vCPUs (Intel Xeon).", "single points of a free atom or molecule in VASP, in several spin states (r²SCAN, HSE06) (2 atoms): 84 s on 16 vCPUs (AMD EPYC)."]}